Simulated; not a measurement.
{"formula": "Pt3Cu", "space_group": "Pm-3m", "property": "orbital make-up of the electronic states", "method": {"name": "r²SCAN, with Löwdin's projections of the states", "program": "our DFT code", "known_error": "In our tests on 61 crystals, our DFT code and VASP agreed within 0.05 eV on a centre and 1 point on a share nine times in ten, but another choice of orbitals often changes a share by 10 to 60% of itself, and typically moves a centre by 0.1 eV, or by 0.3 for an early metal's d and 0.7 for a metal's p."}, "notes": ["Our DFT code projects the states on free atoms' orbitals, made orthogonal by Löwdin's method, and our own script averages over energy, so counts and shares are approximate.", "A shell's centre is the mean energy of the middle 80% of its filled states, over all its element's atoms, and its marks are the means around their 10% and 90% points. Its count includes its share of the bonds, so a formally empty shell has one too.", "Energies are from the Fermi level, and states are counted down to −12 eV. A shell may have gaps between its marks, so its centre is a mean and needn't be a level. Weight in a distant band can pull a mark far out, and the centre too.", "Densities of states are of both spins, and are converged to about 5%, except beside narrow peaks and in dips. Those at the Fermi level are averaged over about 0.1 eV, so beside a steep edge they take in its tail.", "The rest of the states lies in shells that aren't named, such as most elements' outer s, or in no orbital, as between the atoms. Most metals' empty p shells aren't projected on, so their neighbours' counts and shares take in part of that weight.", "These states are calculated without spin–orbit coupling, which would split Pt 5d."], "structure": {"cell": {"a": 3.864}, "sites": [["Pt", "3c", 0, 0.5, 0.5], ["Cu", "1a", 0, 0, 0]], "relaxed_in": "r²SCAN", "starting_structure": "a calculated one from the Open Quantum Materials Database"}, "values": {"filled_shells": {"Pt 5d": {"electrons_per_atom": 9.0, "centre_eV": -3.45, "lower_mark_eV": -6.0, "upper_mark_eV": -0.8}, "Cu 3d": {"electrons_per_atom": 9.7, "centre_eV": -2.34, "lower_mark_eV": -4.2, "upper_mark_eV": -0.9}}, "states_at_the_fermi_level_per_eV_per_atom": 0.79, "mean_states_per_eV_per_atom_in_ranges_from_the_fermi_level": {"−1.5 to 0 eV": 1.37, "−0.3 to 0 eV": 0.69, "0 to 0.3 eV": 0.82, "0 to 1.5 eV": 0.48}, "shares_at_the_fermi_level_percent": {"Pt 5d": 74, "Cu 3d": 10, "the rest": 16}, "states_at_the_fermi_level_per_eV_per_atom_of_its_element": {"Pt 5d": 0.78, "Cu 3d": 0.31}}, "ground_state": {"method": "r²SCAN", "program": "our DFT code", "energy_above_hull_meV_per_atom": 0, "magnetic_order": "none"}, "notes_on_the_results": {"notes": ["Within 1.5 eV of the Fermi level the density of states, per eV and atom and averaged over about 0.1 eV, is highest (2.59) at −0.85 eV. It stays above half of that from −1.33 to −0.63 eV. Within 1.5 eV of the Fermi level it is lowest (0.14) at the upper end of that range."]}, "run_times": {"this_property": ["Our DFT code, r²SCAN single point with density of states (4 atoms, 9×9×9 k-mesh, 17×17×17 k-mesh for the density of states): 13 s on 4 vCPUs (Intel Xeon)."]}}